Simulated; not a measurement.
{"material": "amorphous SiO₂/largely crystalline HfO₂ with an oxide layer of 75% Ti and 25% Y", "family": "dipole layers between amorphous silica and largely crystalline hafnia", "design": {"dopant": "Ti", "codopant": "Y", "share": 25}, "added_cations_1e14_per_cm2": {"Ti": 5.44, "Y": 1.81}, "method": "Learned potentials made this structure. NEP89 quenched the two films, and PET-MAD relaxed them, and then, with every mass set to 25 u, melted the middle of the stack at 5000 K, held it at 3200 K for 4.5 ps, cooled it to 1400 K in 9 ps and then to 100 K, and relaxed it. r²SCAN at 500 eV (PAW, Γ point, dipole correction) then relaxed it for up to 12 steps, towards 0.12 eV/Å. Atoms tagged 0 stayed where the potentials put them, and those tagged 2 moved as one body. The undoped stacks' and crystalline oxides' values were calculated beforehand in the DFT code, with the same PAW files. A threshold shift is the vacuum step of a blank, which is the same stack with a layer of HfO₂, less this stack's.", "check_against_measurements": "This method missed its check: for six elements, differences between mean shifts were 0.32 V off, where 0.25 was allowed and predicting no change gives 0.44. That supports a large change's direction, and not its size. The other quantities are unchecked. Measured with Ti alone, in other stacks: about +0.25 V for 1 nm of its oxide (Maeng et al., Applied Physics Letters 96, 082905, 2010). Measured with Y alone, in other stacks: −0.14 V for 0.1 nm of its oxide, and −0.22 V for 0.7 nm (Zheng et al., IEEE Transactions on Electron Devices, 2022).", "limits": "There is no silicon channel, gate metal or fixed charge, and the layer was put at the interface by hand. The potentials have no explicit long-range electrostatics. PET-MAD's energies favour large dipoles more than r²SCAN's do, so it probably exaggerates differences between layers. The slab's free faces can set its gap. The melt's height is fixed by an assumed volume for each oxide, which the added thickness mostly repeats.", "note": "This is one small glass. Its step scatters from glass to glass by 0.6 to 1.2 V, depending on the layer, so only the mean of many is a prediction. A state's shares are as the DFT code divides it among the atoms, and another division would give other shares.", "zero_of_the_shifts": "The blank only adds HfO₂ to HfO₂, which should shift nothing, yet its vacuum step lies 0.26 ± 0.05 V from that of the stack with no layer, for an unknown cause. So the zero of these shifts is unsure by about that much, and those from the blank were mostly more negative than the measured ones. This layer's mean shift is negative from the blank and positive from the stack with no layer, so the calculation doesn't show which way it moves a threshold.", "threshold_shift_of_all_cells_V": {"mean": -0.105, "standard_error": 0.063, "cells": 127, "mean_from_the_stack_with_no_layer": 0.158}, "r2SCAN": {"vacuum_step_hafnia_less_silica_eV": -1.198, "slab_gap_eV": 3.039, "highest_filled_state_shares": {"O": 0.95, "Si": 0.0, "Hf": 0.04, "Ti": 0.0, "Y": 0.0}, "lowest_empty_state_shares": {"O": 0.2, "Si": 0.0, "Hf": 0.03, "Ti": 0.76, "Y": 0.0}, "threshold_shift_V": 0.143, "largest_force_left_eV_per_angstrom": 0.087, "dopants": {"Ti": {"effective_coordination_number": 4.28, "oxygen_bond_angstrom": 1.87, "share_of_its_oxygens_on_Si": 0.24, "share_of_its_oxygens_on_Hf": 0.72}, "Y": {"effective_coordination_number": 4.92, "oxygen_bond_angstrom": 2.216, "share_of_its_oxygens_on_Si": 0.36, "share_of_its_oxygens_on_Hf": 0.64}}, "Si_O_Si_bridges": 43, "oxygens_on_one_Si": 10, "O_O_bonds": 0}, "structure_from_the_learned_potentials": {"cell_angstrom": [10.5, 10.5, 29.0], "elements": "O Si O O O Si Si Si Si O O Si O O Si O O Si O O O Si O O O O O Si Si Si O O O O O Si O Si O Si O O O Si Si O O O Si Si O O Si O Si O O O O O O Si O O Si O O O O O O Si Hf O O Hf O Hf O Hf O O Hf O Hf O O O O O Hf Hf Hf O O Hf O O O Hf O Hf O Hf O O O O Hf Hf Hf Hf O Hf O O O Hf O O O O O Hf O Hf O O O O Hf O O O O Hf O O O O O Hf O O O O O O O O Ti O O Ti O Y Ti O Ti O Y O O O Ti O Ti", "tags": "00010110100001111010110111100011010001011100000110011110100001100101011122221121112222111111222122112222111122111222211221212211111221112122221111111111111111111111111", "positions_angstrom": [[9.705, 2.914, 5.294], [5.353, 4.503, 6.705], [2.316, 9.972, 5.819], [0.167, 8.289, 15.491], [0.91, 6.389, 7.635], [7.74, 7.598, 12.453], [5.143, 1.59, 14.031], [0.956, 6.766, 6.036], [0.875, 4.271, 13.977], [6.154, 0.969, 7.901], [7.594, 1.298, 5.732], [10.492, 2.656, 8.445], [0.578, 3.699, 7.349], [7.032, 8.906, 9.474], [5.485, 3.645, 11.966], [1.539, 7.259, 10.073], [2.016, 9.91, 10.17], [9.18, 1.547, 6.071], [5.442, 0.07, 10.344], [6.654, 5.392, 6.326], [1.91, 2.723, 11.021], [1.61, 8.595, 11.089], [1.204, 1.643, 8.823], [0.147, 9.15, 11.733], [6.352, 8.586, 12.03], [2.933, 5.54, 16.146], [0.078, 3.867, 12.601], [7.882, 5.614, 7.331], [3.874, 9.891, 6.356], [2.011, 6.292, 8.821], [7.433, 6.389, 13.44], [6.201, 6.326, 9.803], [5.508, 2.968, 6.188], [10.172, 1.218, 17.028], [10.183, 0.298, 5.721], [0.75, 9.684, 6.284], [4.953, 0.424, 5.653], [7.431, 7.354, 9.535], [9.308, 1.839, 7.67], [3.092, 3.27, 10.022], [9.918, 0.038, 9.734], [3.977, 2.01, 9.303], [0.666, 5.363, 5.212], [6.073, 1.426, 6.335], [3.725, 6.947, 6.518], [9.153, 5.271, 6.487], [5.13, 4.514, 8.326], [2.406, 4.686, 9.304], [0.328, 2.829, 11.351], [10.303, 4.247, 6.028], [4.221, 5.457, 6.061], [10.086, 3.249, 9.925], [0.941, 0.098, 9.188], [8.631, 8.604, 13.313], [6.327, 4.742, 9.432], [3.804, 10.355, 7.92], [10.271, 1.386, 11.866], [2.442, 7.147, 5.582], [4.506, 8.368, 6.281], [0.769, 9.697, 7.918], [0.193, 8.203, 5.819], [6.743, 9.726, 10.833], [0.481, 5.674, 14.709], [7.91, 7.113, 7.982], [4.909, 0.551, 8.87], [0.81, 3.056, 15.089], [7.689, 4.542, 8.552], [6.585, 3.892, 10.784], [3.37, 6.848, 8.114], [2.693, 8.352, 12.221], [8.305, 7.235, 10.944], [9.71, 10.463, 11.322], [0.878, 6.565, 23.349], [0.87, 2.563, 21.781], [0.878, 5.088, 21.965], [4.376, 1.311, 23.361], [7.993, 4.104, 18.161], [2.656, 9.89, 17.931], [2.628, 5.415, 23.781], [0.828, 2.498, 19.713], [1.775, 1.079, 18.718], [6.07, 8.804, 20.236], [6.125, 3.975, 22.255], [6.128, 0.163, 23.788], [0.874, 1.308, 23.361], [7.874, 10.342, 21.967], [2.646, 8.146, 16.556], [2.361, 3.814, 20.01], [2.766, 9.002, 19.825], [6.146, 5.75, 16.412], [4.468, 7.016, 16.415], [4.312, 2.017, 16.681], [7.876, 6.564, 23.352], [4.372, 7.812, 21.774], [0.876, 10.343, 21.96], [7.739, 5.515, 15.242], [2.625, 2.605, 23.735], [7.871, 2.565, 21.775], [9.579, 8.988, 20.121], [9.388, 10.326, 18.393], [6.128, 7.854, 23.729], [7.875, 1.313, 23.359], [4.377, 10.34, 21.972], [2.626, 3.973, 22.259], [9.606, 3.769, 20.113], [5.478, 3.278, 17.58], [7.663, 1.153, 18.08], [2.79, 3.157, 17.254], [6.126, 9.226, 22.257], [9.625, 9.229, 22.246], [6.258, 9.775, 16.987], [2.457, 4.947, 18.295], [6.03, 1.195, 15.43], [4.376, 6.559, 23.356], [2.62, 7.857, 23.726], [9.618, 2.609, 23.737], [7.872, 7.814, 21.766], [0.832, 7.7, 19.569], [0.51, 3.736, 17.995], [9.627, 5.42, 23.779], [4.375, 5.088, 21.966], [4.25, 2.815, 14.759], [9.626, 7.86, 23.716], [4.483, 7.419, 19.717], [4.372, 2.561, 21.776], [2.624, 9.226, 22.252], [4.876, 8.339, 17.972], [7.999, 3.68, 14.993], [7.786, 8.954, 18.172], [6.389, 6.34, 19.52], [7.778, 7.748, 19.747], [9.627, 0.165, 23.777], [6.126, 5.413, 23.78], [4.372, 5.722, 18.314], [9.534, 6.485, 19.472], [7.985, 2.571, 19.595], [2.621, 0.163, 23.78], [2.507, 6.518, 19.746], [7.875, 5.092, 21.964], [0.878, 7.814, 21.763], [6.123, 2.606, 23.73], [9.624, 3.977, 22.26], [6.296, 3.705, 20.042], [8.101, 9.929, 15.969], [8.059, 10.441, 11.437], [5.859, 2.235, 12.714], [9.044, 5.95, 16.716], [4.616, 0.317, 17.71], [4.358, 0.286, 13.618], [0.668, 9.16, 18.151], [1.26, 2.119, 16.608], [9.611, 1.22, 19.808], [0.914, 6.316, 17.781], [9.624, 5.119, 18.196], [9.697, 0.575, 14.327], [4.426, 8.689, 13.386], [1.195, 6.934, 15.979], [4.136, 3.85, 11.116], [6.119, 4.693, 18.451], [2.48, 0.801, 16.251], [8.386, 1.723, 15.713], [5.495, 8.665, 15.541], [4.215, 6.703, 14.376], [5.319, 4.692, 13.186], [3.89, 4.867, 14.337], [2.42, 4.518, 13.462], [9.38, 9.438, 14.735]]}, "structure_after_r2SCAN": {"cell_angstrom": [10.5, 10.5, 29.0], "elements": "O Si O O O Si Si Si Si O O Si O O Si O O Si O O O Si O O O O O Si Si Si O O O O O Si O Si O Si O O O Si Si O O O Si Si O O Si O Si O O O O O O Si O O Si O O O O O O Si Hf O O Hf O Hf O Hf O O Hf O Hf O O O O O Hf Hf Hf O O Hf O O O Hf O Hf O Hf O O O O Hf Hf Hf Hf O Hf O O O Hf O O O O O Hf O Hf O O O O Hf O O O O Hf O O O O O Hf O O O O O O O O Ti O O Ti O Y Ti O Ti O Y O O O Ti O Ti", "tags": "00010110100001111010110111100011010001011100000110011110100001100101011122221121112222111111222122112222111122111222211221212211111221112122221111111111111111111111111", "positions_angstrom": [[9.705, 2.914, 5.294], [5.353, 4.503, 6.705], [2.316, 9.972, 5.819], [0.068, 8.294, 15.244], [0.91, 6.389, 7.635], [7.646, 7.502, 12.272], [4.9, 1.397, 13.814], [0.956, 6.766, 6.036], [0.662, 4.229, 13.803], [6.154, 0.969, 7.901], [7.594, 1.298, 5.732], [10.492, 2.656, 8.445], [0.578, 3.699, 7.349], [7.01, 8.943, 9.397], [5.468, 3.581, 11.99], [1.465, 7.251, 10.037], [1.926, 9.892, 10.21], [9.18, 1.547, 6.071], [5.399, 0.054, 10.334], [6.654, 5.392, 6.326], [1.872, 2.762, 10.999], [1.466, 8.559, 11.079], [1.204, 1.643, 8.823], [0.012, 9.129, 11.711], [6.303, 8.525, 11.88], [2.694, 5.364, 15.867], [-0.123, 3.911, 12.423], [7.882, 5.614, 7.331], [3.874, 9.891, 6.356], [2.011, 6.292, 8.821], [7.219, 6.207, 13.054], [6.189, 6.342, 9.791], [5.508, 2.968, 6.188], [9.785, 1.086, 16.784], [10.183, 0.298, 5.721], [0.75, 9.684, 6.284], [4.953, 0.424, 5.653], [7.4, 7.388, 9.477], [9.308, 1.839, 7.67], [3.096, 3.296, 10.047], [9.859, 0.051, 9.708], [3.988, 2.036, 9.333], [0.666, 5.363, 5.212], [6.073, 1.426, 6.335], [3.725, 6.947, 6.518], [9.153, 5.271, 6.487], [5.13, 4.514, 8.326], [2.426, 4.702, 9.312], [0.278, 2.834, 11.272], [10.303, 4.247, 6.028], [4.221, 5.457, 6.061], [10.035, 3.266, 9.871], [0.895, 0.1, 9.192], [8.475, 8.388, 13.278], [6.325, 4.748, 9.435], [3.804, 10.355, 7.92], [10.276, 1.387, 11.801], [2.442, 7.147, 5.582], [4.506, 8.368, 6.281], [0.769, 9.697, 7.918], [0.193, 8.203, 5.819], [6.717, 9.728, 10.775], [0.293, 5.649, 14.475], [7.91, 7.113, 7.982], [4.909, 0.551, 8.87], [0.489, 3.0, 14.867], [7.689, 4.542, 8.552], [6.543, 3.904, 10.803], [3.37, 6.848, 8.114], [2.481, 8.228, 12.242], [8.345, 7.263, 10.812], [9.648, 10.481, 11.302], [0.455, 6.356, 23.065], [0.447, 2.354, 21.497], [0.455, 4.879, 21.681], [3.953, 1.102, 23.078], [7.583, 3.877, 17.849], [2.218, 9.768, 17.686], [2.205, 5.205, 23.497], [0.367, 2.345, 19.438], [1.362, 0.929, 18.466], [5.666, 8.603, 19.968], [5.702, 3.765, 21.971], [5.705, -0.046, 23.504], [0.451, 1.099, 23.077], [7.451, 10.132, 21.683], [2.424, 7.979, 16.388], [1.923, 3.634, 19.718], [2.392, 8.81, 19.514], [5.718, 5.442, 16.152], [4.217, 6.881, 16.176], [3.898, 1.799, 16.421], [7.454, 6.355, 23.068], [3.95, 7.603, 21.49], [0.453, 10.134, 21.676], [7.169, 5.193, 14.777], [2.202, 2.396, 23.452], [7.448, 2.355, 21.492], [9.177, 8.768, 19.838], [8.976, 10.123, 18.099], [5.706, 7.645, 23.445], [7.452, 1.104, 23.076], [3.954, 10.13, 21.688], [2.203, 3.764, 21.976], [9.17, 3.559, 19.849], [5.038, 3.052, 17.346], [7.202, 0.916, 17.83], [2.409, 2.983, 17.0], [5.703, 9.017, 21.973], [9.202, 9.02, 21.962], [5.931, 9.625, 16.8], [2.06, 4.773, 18.034], [5.719, 0.976, 15.241], [3.954, 6.35, 23.072], [2.197, 7.648, 23.442], [9.196, 2.4, 23.454], [7.449, 7.605, 21.483], [0.396, 7.496, 19.258], [0.089, 3.58, 17.687], [9.204, 5.21, 23.495], [3.952, 4.879, 21.682], [3.938, 2.572, 14.513], [9.204, 7.65, 23.432], [4.09, 7.241, 19.438], [3.95, 2.351, 21.492], [2.202, 9.016, 21.968], [4.712, 8.106, 17.722], [7.731, 3.432, 14.586], [7.408, 8.735, 17.934], [5.998, 6.11, 19.265], [7.368, 7.519, 19.481], [9.204, -0.044, 23.493], [5.703, 5.204, 23.496], [3.976, 5.542, 18.08], [9.099, 6.298, 19.04], [7.559, 2.368, 19.326], [2.198, -0.047, 23.496], [2.07, 6.338, 19.453], [7.453, 4.882, 21.68], [0.455, 7.604, 21.479], [5.7, 2.396, 23.446], [9.201, 3.767, 21.976], [5.887, 3.494, 19.764], [7.914, 9.768, 15.867], [8.001, 10.443, 11.428], [5.728, 2.077, 12.583], [8.563, 5.683, 16.239], [4.188, 0.078, 17.429], [4.158, 0.102, 13.323], [0.259, 8.973, 17.861], [0.862, 1.993, 16.357], [9.19, 1.021, 19.51], [0.531, 6.153, 17.429], [9.174, 4.952, 17.728], [9.301, 0.489, 14.048], [4.333, 8.512, 13.165], [0.972, 6.87, 15.715], [4.099, 3.886, 11.195], [5.701, 4.49, 18.172], [2.053, 0.644, 15.994], [8.003, 1.56, 15.483], [5.282, 8.487, 15.291], [4.014, 6.521, 14.124], [5.38, 4.474, 13.36], [3.654, 4.71, 14.251], [2.225, 4.38, 13.316], [9.179, 9.357, 14.601]]}, "run_times": ["melt and quench of 2 cells with the learned potential PET-MAD, 64 runs (167 atoms): 3,027 to 7,310 s each on 4 vCPUs (AMD EPYC, Intel Xeon).", "r²SCAN relaxation, 128 runs (167 atoms): 113 to 884 s each on 16 vCPUs (AMD EPYC, Intel Xeon).", "HSE06 single point, 4 runs (167 atoms): 478 to 940 s each on 16 vCPUs (AMD EPYC, Intel Xeon)."]}